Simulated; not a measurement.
{"material": "amorphous Hf₅₃Y₃₃Zr₁₄ oxide", "family": "amorphous high-κ oxides", "design": {"base": "Hf", "second": "Zr", "second_percent": 14, "third": "Y", "third_percent": 33, "fourth": null, "fourth_percent": 0, "nitrogen": 0}, "nominal_atomic_percent": {"Hf": 18.69, "O": 64.73, "Y": 11.64, "Zr": 4.94}, "method": "One cell of this glass, which learned potentials quenched from the melt and DFT then relaxed. One cell's values scatter about the glass's. Springs kept the hot anions from pairing. So fast a quench leaves more disorder than a real glass has, and the composition may really crystallise or unmix. VASP then calculated the cells in r²SCAN+rVV10 at one k-point, without spin. A cell counts as relaxed if no force is over 0.15 eV/Å. A learned potential proposes how the ions follow a strain or a field, and directions in which it slides are pinned. That can leave one cell's modulus a fifth too high. The moduli are Voigt's averages, an upper bound. Neighbours are counted within 1.32 times the cation's usual distance to its three nearest anions, and their means are over the cations. The mean bond length averages each kind of bond's median. The formation energy is from the elements' crystals and molecules, whose runs had their own cutoff and k-meshes, with no correction. The electrons' responses are plain r²SCAN's. The spectrum is of independent electrons on a finer mesh, with the empty bands raised by HSE06's shift. Tauc's line is fitted where α is 30,000 to 200,000 per cm, and no gap is given where it ends well below the cells' lowest transitions. The index is at 633 nm, from ε∞ in a finite field, with that spectrum's dispersion.", "check_against_measurements": {"summary": "Against measurements on dense films and bulk glasses of oxides and oxynitrides, this method's mean error, and its root-mean-square error in a change, were: density 1% low and 5% (45 cases); Young's modulus 18% low and 21% (29 cases); index 1% high and 3% (34 cases); dielectric constant κ 3% low and 37% (76 cases); Tauc gap 13% low and 23% (31 cases, and 1 with no value). Over amorphous materials of all sorts, they were 1% high and 2% for 50 bond lengths, and 1% high and 13% for 53 coordination numbers. No formation energy or thermal conductivity was compared.", "properties": {"density": {"bar": "met", "least_change_taken_as_resolved": "12%"}, "Young's modulus": {"bar": "missed, with an error in a change of 21% (23% among films), against a bar of 11% and 64% for predicting no change", "least_change_taken_as_resolved": "26%"}, "refractive index": {"bar": "missed, with an error in a change of 4.1% among films, against a bar of 3.5% and 19% for predicting no change", "least_change_taken_as_resolved": "7%"}, "dielectric constant κ": {"bar": "missed, with an error in a change of 37% (45% among films), against a bar of 15% and 90% for predicting no change", "least_change_taken_as_resolved": "57%"}, "Tauc gap": {"bar": "missed, with an error in a change of 23%, against a bar of 9% and 39% for predicting no change", "least_change_taken_as_resolved": "26%"}, "mean bond length": {"bar": "missed, with an error in a change of 2.7% among films, against a bar of 2% and 22% for predicting no change", "least_change_taken_as_resolved": "4%"}, "mean coordination number": {"bar": "missed, with an error in a change of 13% (15% among films), against a bar of 10% and 69% for predicting no change", "least_change_taken_as_resolved": "17%"}}}, "atoms_in_the_cell": {"Hf": 19, "O": 66, "Y": 12, "Zr": 5}, "density_g_per_cm3": 7.396, "youngs_modulus_gpa": 120.851, "mean_coordination": 6.444, "mean_bond_length_angstrom": 2.179, "formation_energy_ev_per_atom": -3.77, "static_dielectric_constant": 18.696, "refractive_index": 2.049, "tauc_gap_ev": 5.409, "bulk_modulus_gpa": 129.174, "shear_modulus_gpa": 44.957, "electronic_dielectric_constant": 4.077, "hse06_gap_between_levels_at_gamma_ev": 5.216, "failures": [], "structure_from_the_learned_potential": {"cubic_cell_side_angstrom": 11.041, "positions_angstrom": {"Hf": [[6.296, 10.591, 10.476], [7.98, 0.841, 1.81], [9.521, 4.435, 0.86], [6.16, 4.865, 1.277], [4.707, 7.327, 6.086], [4.745, 2.59, 9.437], [4.568, 5.828, 9.53], [3.757, 5.302, 3.631], [0.064, 8.125, 0.467], [2.385, 0.026, 10.767], [7.432, 1.776, 7.236], [5.984, 2.594, 3.554], [3.254, 7.468, 0.949], [1.997, 8.793, 5.016], [7.869, 4.522, 9.108], [4.24, 10.744, 2.302], [10.218, 3.306, 7.305], [9.567, 8.859, 3.855], [2.079, 2.022, 7.795]], "O": [[0.628, 8.921, 7.052], [4.398, 8.725, 2.025], [6.702, 2.83, 5.647], [2.789, 9.986, 9.049], [8.119, 0.302, 10.912], [5.01, 6.565, 0.444], [2.616, 0.756, 1.675], [7.647, 6.46, 1.173], [4.171, 1.759, 7.536], [2.712, 6.53, 10.203], [7.238, 4.125, 3.01], [7.557, 8.3, 3.513], [1.909, 0.58, 6.366], [2.445, 3.113, 6.165], [0.182, 9.837, 4.62], [0.512, 1.599, 3.773], [2.622, 10.223, 3.651], [9.875, 4.647, 2.833], [0.481, 7.768, 9.58], [9.37, 2.29, 1.546], [6.613, 6.12, 9.248], [2.826, 1.78, 9.782], [6.177, 1.793, 1.676], [1.177, 6.308, 7.643], [8.696, 0.017, 7.975], [9.335, 10.504, 2.665], [3.626, 7.596, 4.427], [6.15, 5.895, 5.842], [3.822, 4.247, 8.494], [0.986, 3.848, 8.024], [5.671, 6.34, 2.96], [6.364, 3.43, 8.195], [8.766, 2.678, 8.671], [7.711, 3.962, 0.053], [8.634, 7.973, 8.194], [4.063, 7.154, 8.045], [10.758, 4.206, 5.561], [9.327, 1.906, 6.117], [8.752, 9.711, 5.597], [6.427, 10.254, 2.118], [5.129, 4.109, 10.668], [4.64, 4.065, 2.276], [0.007, 8.254, 2.547], [2.545, 6.287, 2.255], [4.314, 3.295, 4.488], [0.078, 6.122, 0.831], [0.414, 0.115, 0.15], [1.976, 9.04, 0.634], [7.726, 1.332, 3.801], [6.018, 8.859, 6.01], [9.229, 5.053, 7.627], [6.453, 0.206, 6.503], [1.07, 6.956, 5.132], [4.448, 10.828, 0.179], [4.873, 0.684, 3.966], [0.131, 1.424, 8.219], [3.592, 5.511, 5.784], [6.628, 8.637, 10.983], [9.315, 8.679, 0.1], [9.287, 5.767, 10.122], [3.228, 8.982, 6.574], [6.053, 9.611, 8.709], [9.485, 6.975, 4.756], [10.759, 3.554, 10.627], [6.08, 1.117, 9.203], [1.897, 4.561, 3.986]], "Y": [[2.595, 1.727, 4.497], [9.707, 2.727, 3.933], [4.925, 3.883, 6.487], [10.264, 7.095, 6.835], [6.778, 10.395, 4.443], [10.658, 10.938, 6.568], [7.534, 6.0, 4.195], [0.706, 5.417, 9.719], [9.962, 1.42, 10.212], [4.484, 10.599, 7.454], [0.43, 6.04, 3.187], [0.648, 10.883, 2.531]], "Zr": [[1.629, 4.962, 6.079], [2.085, 8.175, 8.336], [7.603, 9.51, 7.374], [6.361, 8.038, 1.877], [8.102, 7.457, 10.188]]}}, "structure_relaxed_by_dft": {"cubic_cell_side_angstrom": 11.026, "positions_angstrom": {"Hf": [[6.277, 10.575, 10.451], [7.976, 0.831, 1.805], [9.512, 4.424, 0.865], [6.153, 4.855, 1.274], [4.698, 7.317, 6.072], [4.74, 2.584, 9.428], [4.558, 5.823, 9.527], [3.755, 5.298, 3.613], [0.065, 8.113, 0.465], [2.377, 0.031, 10.754], [7.41, 1.768, 7.243], [5.977, 2.583, 3.55], [3.246, 7.468, 0.944], [1.987, 8.778, 5.01], [7.854, 4.512, 9.103], [4.234, 10.731, 2.302], [10.201, 3.295, 7.295], [9.556, 8.838, 3.85], [2.086, 2.027, 7.786]], "O": [[0.636, 8.917, 7.037], [4.391, 8.717, 2.017], [6.686, 2.817, 5.636], [2.79, 9.978, 9.036], [8.1, 0.291, 10.891], [4.998, 6.56, 0.45], [2.609, 0.769, 1.674], [7.63, 6.45, 1.17], [4.18, 1.762, 7.531], [2.703, 6.56, 10.167], [7.223, 4.117, 2.996], [7.555, 8.278, 3.506], [1.945, 0.57, 6.364], [2.481, 3.116, 6.163], [0.188, 9.813, 4.608], [0.493, 1.573, 3.822], [2.624, 10.206, 3.642], [9.843, 4.644, 2.842], [0.464, 7.756, 9.562], [9.361, 2.284, 1.547], [6.599, 6.11, 9.243], [2.818, 1.779, 9.764], [6.155, 1.771, 1.669], [1.188, 6.307, 7.637], [8.672, 0.031, 7.969], [9.308, 10.486, 2.666], [3.617, 7.586, 4.408], [6.145, 5.881, 5.837], [3.81, 4.24, 8.492], [0.987, 3.845, 8.002], [5.656, 6.321, 2.964], [6.351, 3.426, 8.183], [8.748, 2.679, 8.664], [7.703, 3.955, 0.059], [8.62, 7.973, 8.194], [4.084, 7.142, 8.036], [10.743, 4.195, 5.557], [9.291, 1.903, 6.111], [8.758, 9.696, 5.59], [6.413, 10.238, 2.128], [5.133, 4.109, 10.647], [4.612, 4.063, 2.243], [0.028, 8.248, 2.545], [2.532, 6.29, 2.248], [4.315, 3.319, 4.464], [0.067, 6.104, 0.835], [0.403, 0.107, 0.148], [1.974, 9.042, 0.624], [7.715, 1.329, 3.793], [6.026, 8.841, 5.988], [9.239, 5.056, 7.645], [6.442, 0.201, 6.489], [1.076, 6.934, 5.136], [4.434, 10.806, 0.179], [4.86, 0.698, 3.968], [0.127, 1.433, 8.183], [3.585, 5.518, 5.771], [6.616, 8.629, 10.964], [9.296, 8.662, 0.125], [9.268, 5.755, 10.12], [3.23, 8.943, 6.566], [6.029, 9.6, 8.687], [9.493, 6.958, 4.741], [10.739, 3.539, 10.598], [6.093, 1.121, 9.179], [1.895, 4.535, 3.979]], "Y": [[2.6, 1.745, 4.482], [9.681, 2.719, 3.939], [4.911, 3.876, 6.48], [10.255, 7.096, 6.836], [6.786, 10.385, 4.436], [10.645, 10.928, 6.534], [7.535, 5.984, 4.192], [0.681, 5.406, 9.7], [9.936, 1.399, 10.181], [4.461, 10.591, 7.416], [0.428, 6.024, 3.189], [0.645, 10.868, 2.531]], "Zr": [[1.629, 4.957, 6.074], [2.101, 8.148, 8.338], [7.583, 9.499, 7.357], [6.348, 8.023, 1.874], [8.09, 7.448, 10.171]]}}, "run_times": ["melt and quench on the learned potential PET-MAD-S 1.6 (with VASP's single points, to correct its pressure), 6 runs (102 atoms): 5,799 to 9,029 s each on 4 vCPUs (AMD EPYC, Intel Xeon).", "r²SCAN+rVV10 relaxation in VASP, 6 runs (102 atoms): 537 to 3,599 s each on 16 vCPUs (AMD EPYC).", "r²SCAN response to a field in VASP, 4 runs (102 atoms): 1,425 to 3,639 s each on 16 vCPUs (AMD EPYC, Intel Xeon).", "r²SCAN+rVV10 force constants in VASP, 4 runs (102 atoms): 783 to 1,327 s each on 16 vCPUs (AMD EPYC).", "r²SCAN+rVV10 elastic constants in VASP, 6 runs (102 atoms): 999 to 1,491 s each on 16 vCPUs (AMD EPYC, Intel Xeon).", "HSE06 levels in VASP, 4 runs (102 atoms): 230 to 471 s each on 16 vCPUs (AMD EPYC, Intel Xeon).", "r²SCAN optical spectrum in VASP, 4 runs (102 atoms): 674 to 2,256 s each on 16 vCPUs (AMD EPYC, Intel Xeon)."]}